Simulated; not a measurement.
{"formula": "C12H4N2S2", "space_group": "P-1", "property": "band gap under pressure", "method": {"name": "r²SCAN+rVV10, from cells of slightly less and more volume with the shape and atoms relaxed, at 0 K", "program": "dft", "known_error": "In our tests of r²SCAN on nine mostly stiff crystals without moments, the gap's dE/d ln V was on average 1.0 eV from the measured one and its dE/dP 7 meV per GPa, though a soft crystal's error per GPa can be many times that."}, "notes": ["Its molecules, chains or layers are only weakly bound to one another, so the modulus, and any slope per GPa, is rough."], "caution": "The crystal's structure or ground state is in some doubt; see the notes after the results.", "values": {"gap_slope_with_pressure_meV_per_GPa": -202, "gap_slope_with_log_volume_eV": 2.46, "least_direct_gap_slope_with_log_volume_eV": 2.5, "hydrostatic_bulk_modulus_GPa": 12.2}, "structure": {"cell": {"a": 3.757, "b": 7.729, "c": 16.859, "alpha": 98.76, "beta": 94.82, "gamma": 95.57}, "sites": [["C", "2i", 0.0171, 0.3092, 0.1457], ["C", "2i", 0.044, 0.6246, 0.7741], ["C", "2i", 0.0743, 0.2772, 0.2855], ["C", "2i", 0.1878, 0.4687, 0.7544], ["C", "2i", 0.2029, 0.4167, 0.5932], ["C", "2i", 0.2419, 0.384, 0.6736], ["C", "2i", 0.2886, 0.2773, 0.5404], ["C", "2i", 0.2982, 0.3515, 0.8096], ["C", "2i", 0.3261, 0.3449, 0.8933], ["C", "2i", 0.3623, 0.2204, 0.6798], ["C", "2i", 0.4001, 0.2013, 0.7639], ["C", "2i", 0.4497, 0.1914, 0.9092], ["H", "2i", 0.1197, 0.5357, 0.5746], ["H", "2i", 0.2585, 0.4451, 0.9399], ["H", "2i", 0.285, 0.2619, 0.4755], ["H", "2i", 0.4995, 0.1502, 0.9671], ["N", "2i", 0.0758, 0.2539, 0.0809], ["N", "2i", 0.1806, 0.1968, 0.3333], ["S", "2i", 0.4156, 0.1079, 0.5884], ["S", "2i", 0.4702, 0.9437, 0.1769]], "relaxed_in": "r²SCAN+rVV10", "starting_structure": "a measured one from the Crystallography Open Database"}, "ground_state": {"method": "r²SCAN+rVV10", "program": "dft", "energy_above_hull_meV_per_atom": 380, "band_gap_eV": 0.46, "magnetic_order": "none"}, "notes_on_the_results": {"notes": ["With 2% less and more volume (steps of 0.02 in ln V), and the shape and atoms relaxed, the pressure changes by +0.26 and −0.22 GPa, which is a bulk modulus of 12.2 GPa. Each 1% of volume changes a by 0.42%, b by 0.33% and c by 0.27%, and the angles too.", "The r²SCAN+rVV10 gap changes by −50 meV when squeezed and by +49 meV when stretched, so dE/d ln V is 2.46 eV and dE/dP is −201.7 meV per GPa.", "The least direct gap changes by −51 meV when squeezed and by +49 meV when stretched, so its dE/d ln V is 2.50 eV and its dE/dP is −205.6 meV per GPa.", "The remaining notes are on the crystal's structure and ground state.", "In r²SCAN+rVV10, a gap as narrow as this crystal's is often half the real one, or less."]}, "run_times": {"this_property": ["r²SCAN+rVV10 relaxation in a fixed cell, 11 runs (40 atoms, 96 k-points): from 21 s (2 steps) to 1.9 min (11 steps) on 16 vCPUs, summing to 9.7 min.", "r²SCAN+rVV10 single point with band energies, 3 runs (40 atoms, bands at 58 k-points): from 10 s to 28 s (both of those: 48 k-points) on 16 vCPUs, summing to 50 s.", "Together these used 2.8 vCPU-hours."]}}